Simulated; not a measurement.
{"formula": "MnNi4Si", "space_group": "C2/m", "property": "electric field gradients and quadrupole couplings", "method": {"name": "r²SCAN", "program": "our DFT code", "known_error": "In our tests on 74 crystals, none a known magnet or with a U, 83 quadrupole couplings lay typically 10% from the measured ones, but small ones can be far off, and in four salts with nearly degenerate d orbitals Fe's Mössbauer splittings were mostly 1.6 to 3 times too large."}, "notes": ["The gradients are for atoms at rest. Vzz is the tensor's principal value of largest size. A coupling is the size of eQVzz/h, for the isotope's tabulated quadrupole moment Q (Stone, IAEA, INDC(NDS)-0833, 2021). A site's number counts its element's sites in the structure's order.", "The gradients are those of the magnetic state, whose order, uneven filling of the orbitals or slight distortion can give a site a gradient or an asymmetry that the structure's symmetry forbids. Where it makes a site's atoms differ, the largest is given. An NQR line leaves out the hyperfine field of that order, which would split it.", "The remaining notes are on the crystal's structure and ground state.", "r²SCAN can give a metal moments that are too large, or that the real one lacks, and can choose the wrong order."], "caution": "Some of these results are doubtful; see the notes after them.", "structure": {"cell": {"a": 7.931, "b": 3.393, "c": 5.121, "beta": 107.97}, "sites": [["Mn", "2a", 0, 0, 0], ["Ni", "4i", 0.3361, 0, 0.6602], ["Ni", "4i", 0.3358, 0, 0.173], ["Si", "2c", 0, 0, 0.5]], "relaxed_in": "r²SCAN", "starting_structure": "a calculated one from the Alexandria database"}, "values": {"sites": {"Mn": {"Vzz_1e21_V_per_m2": -2.34, "asymmetry": 0.53, "Vzz_axis": "along b", "isotope": "55Mn", "quadrupole_coupling_size_MHz": 18.7, "highest_NQR_line_MHz": 5.35}, "Ni1": {"Vzz_1e21_V_per_m2": 2.32, "asymmetry": 0.53, "isotope": "61Ni", "quadrupole_coupling_size_MHz": 9.11, "highest_NQR_line_MHz": 4.76}, "Ni2": {"Vzz_1e21_V_per_m2": -1.91, "asymmetry": 0.0, "isotope": "61Ni", "quadrupole_coupling_size_MHz": 7.48, "highest_NQR_line_MHz": 3.74}, "Si": {"Vzz_1e21_V_per_m2": -0.52, "asymmetry": 0.17}}}, "ground_state": {"method": "r²SCAN", "program": "our DFT code", "energy_above_hull_meV_per_atom": 82, "magnetic_order": "antiferromagnetic"}, "notes_on_the_results": {"notes": ["By Löwdin's projections, Mn's d orbitals hold 5.69 electrons, and dxy + dx²−y² − (dxz + dyz)/2 − dz² is −0.03, with z along the axis of Vzz. These counts move charge from anions to cations, so they compare only between sites with like neighbours, and to about 0.03 electron. A positive imbalance makes Vzz more positive, but uneven p orbitals, which aren't counted, often outweigh it.", "The gradient at Ni1 and Ni2 is less sure than the known error says. In our repeats of gradients over 0.3 × 10²¹ V/m² that passed our other checks, our DFT code's and VASP's sizes differed by over a quarter at 17 of 48 sites of Ni and 12 of 44 of Ir, against 4% of all others.", "At Ni1, Ni2 and Si, a coarser mesh of k-points may change the gradient by up to a quarter, or by 0.04 × 10²¹ V/m² where it is small."]}, "run_times": {"this_property": ["Our DFT code, r²SCAN single point with electric field gradients, 2 runs (12 atoms, spin-polarised): 89 s (640 k-points) and 2.3 min (1,404 k-points) on 16 vCPUs (AMD EPYC).", "Our DFT code, r²SCAN single point (12 atoms, 640 k-points, spin-polarised): 94 s on 16 vCPUs (AMD EPYC).", "Together these used 86 vCPU-minutes."]}}